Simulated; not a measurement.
{"formula": "KLiCdS2", "space_group": "C2/m", "property": "spin–orbit splittings at the band edges", "method": {"name": "r²SCAN with spin–orbit coupling", "program": "dft", "known_error": "In our tests on 11 semiconductors with no atom heavier than tellurium, r²SCAN's split-off energies were typically 5% under the measured ones (in Carrier and Wei, arXiv:cond-mat/0403409), while its gaps are usually too narrow, and its spin splittings have had only one test against measurement (Sakano et al., arXiv:1205.3005)."}, "notes": ["The bands, and so the gap, were made self-consistent with spin–orbit coupling, with no atom moved.", "The crystal has an inversion, which with time reversal keeps every level twofold, so no band's spins are split.", "The remaining notes are on the crystal's structure and ground state.", "The gap in r²SCAN+rVV10 is typically 20 to 30% too narrow, by our tests."], "caution": "The crystal's structure or ground state is in some doubt; see the notes after the results.", "structure": {"cell": {"a": 13.149, "b": 4.179, "c": 8.967, "beta": 98.66}, "sites": [["K", "4i", 0.1644, 0, 0.1648], ["Li", "4i", 0.1814, 0, 0.5583], ["Cd", "4i", 0.4461, 0, 0.3133], ["S", "4i", 0.1309, 0, 0.815], ["S", "4i", 0.3671, 0, 0.5727]], "relaxed_in": "r²SCAN+rVV10", "starting_structure": "a calculated one from the Alexandria database"}, "values": {"r²SCAN_gap_without_the_coupling_eV": 2.5, "r²SCAN_gap_with_the_coupling_eV": 2.49, "valence_top_at": "Γ", "conduction_bottom_at": "Γ", "valence_spin_splitting_meV": 0, "valence_spin_splitting_coefficient_α_eV_Å": 0, "conduction_spin_splitting_meV": 0, "conduction_spin_splitting_coefficient_α_eV_Å": 0}, "ground_state": {"method": "r²SCAN+rVV10", "program": "dft", "energy_above_hull_meV_per_atom": 34, "magnetic_order": "none"}, "notes_on_the_results": {"notes": ["Without the coupling, the valence edge at Γ has three levels within 284 meV. With it, the second pair of levels there lies 65 meV lower than the first, and the third 293 meV lower. The closest fit to one threefold level has a split-off energy of 55 meV. That doesn't count as a value, since unrelated levels can fit an energy so far under their spread by chance.", "Without the coupling, the conduction edge isn't a threefold level that lies clear of the other bands, so it gets no split-off energy.", "The remaining notes are on the crystal's structure and ground state.", "The crystal lies 34 meV per atom above another structure of this formula, one from our own calculations in space group P2/m."]}, "run_times": {"this_property": ["r²SCAN single point, 2 runs (10 atoms): 13 s (48 k-points) and 24 s (162 k-points) on 4 vCPUs (Intel Xeon).", "r²SCAN single point with band energies (10 atoms, 48 k-points, bands at 98 k-points): 12 s on 16 vCPUs (Intel Xeon).", "r²SCAN single point with band energies (10 atoms, 48 k-points, bands at 5 k-points): 10 s on 4 vCPUs (Intel Xeon).", "r²SCAN+SOC single point with band energies (10 atoms, 48 k-points, with a search for the band edges over many further k-points): 16 s on 16 vCPUs (Intel Xeon).", "Together these used 11 vCPU-minutes."]}}